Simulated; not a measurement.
{"formula": "SnS", "space_group": "Cmcm", "property": "barrier to an ion's migration", "of": {"ion": "S", "charge": -2, "mechanism": "interstitial", "path": "the easiest"}, "method": {"name": "a search for hops in the learned potential PET-MAD, which gave no path to be calculated in r²SCAN+rVV10", "program": "UPET 0.3.1 and ASE 3.30", "known_error": "For insulators' own interstitials we have compared only four barriers with measurements, and plain r²SCAN was 0.2 to 0.4 eV too low for F in three fluorites, and 0.06 for Ag in AgBr."}, "notes": ["Within one search, any second potential only recalculates the energies, with no atom moved, and its figures aren't given here.", "The values leave out spin–orbit coupling.", "The remaining notes are on the crystal's structure and ground state.", "A real form can lie above another if it is made at high pressure or temperature. DFT can also misrank two forms, as r²SCAN puts rutile above anatase, and hcp Co above bcc."], "caution": "The crystal's structure or ground state is in some doubt; see the notes after the results.", "values": {"barrier_eV": null}, "structure": {"cell": {"a": 4.062, "b": 11.565, "c": 4.063}, "sites": [["Sn", "4c", 0, 0.1251, 0.25], ["S", "4c", 0, 0.3476, 0.25]], "relaxed_in": "r²SCAN+rVV10", "starting_structure": "a calculated one from the Materials Project"}, "ground_state": {"method": "r²SCAN+rVV10", "program": "dft", "energy_above_hull_meV_per_atom": 23, "magnetic_order": "none"}, "notes_on_the_results": {"notes": ["No barrier is given, since the perfect crystal is unstable in the learned potential PET-MAD: relaxed from small random shifts, its atoms end up to 0.2 Å from their sites, and its energy falls by 12 meV per atom, which is too far for the search to follow hops between those sites. That rests on structures that the potential relaxed and DFT didn't.", "The remaining notes are on the crystal's structure and ground state.", "The crystal lies 23 meV per atom above another structure of this formula, a measured one (COD 8104281) in space group Pnma.", "In r²SCAN+rVV10, a gap as narrow as this crystal's is often half the real one, or less."]}, "run_times": {"this_property": ["The learned potential PET-MAD, relaxations and nudged elastic bands for an interstitial's hops, unfinished (49 atoms): 14 s on 16 vCPUs (Intel Xeon)."]}}